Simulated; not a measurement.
{"material": "amorphous SiO₂/largely crystalline HfO₂ with an oxide layer of 75% Ti and 25% Y", "family": "dipole layers between amorphous silica and largely crystalline hafnia", "design": {"dopant": "Ti", "codopant": "Y", "share": 25}, "added_cations_1e14_per_cm2": {"Ti": 5.44, "Y": 1.81}, "method": "Learned potentials made this structure. NEP89 quenched the two films, and PET-MAD relaxed them, and then, with every mass set to 25 u, melted the middle of the stack at 5000 K, held it at 3200 K for 4.5 ps, cooled it to 1400 K in 9 ps and then to 100 K, and relaxed it. r²SCAN at 500 eV (PAW, Γ point, dipole correction) then relaxed it for up to 12 steps, towards 0.12 eV/Å. Atoms tagged 0 stayed where the potentials put them, and those tagged 2 moved as one body. The undoped stacks' and crystalline oxides' values were calculated beforehand in the DFT code, with the same PAW files. A threshold shift is the vacuum step of a blank, which is the same stack with a layer of HfO₂, less this stack's.", "check_against_measurements": "This method missed its check: for six elements, differences between mean shifts were 0.32 V off, where 0.25 was allowed and predicting no change gives 0.44. That supports a large change's direction, and not its size. The other quantities are unchecked. Measured with Ti alone, in other stacks: about +0.25 V for 1 nm of its oxide (Maeng et al., Applied Physics Letters 96, 082905, 2010). Measured with Y alone, in other stacks: −0.14 V for 0.1 nm of its oxide, and −0.22 V for 0.7 nm (Zheng et al., IEEE Transactions on Electron Devices, 2022).", "limits": "There is no silicon channel, gate metal or fixed charge, and the layer was put at the interface by hand. The potentials have no explicit long-range electrostatics. PET-MAD's energies favour large dipoles more than r²SCAN's do, so it probably exaggerates differences between layers. The slab's free faces can set its gap. The melt's height is fixed by an assumed volume for each oxide, which the added thickness mostly repeats.", "note": "This is one small glass. Its step scatters from glass to glass by 0.6 to 1.2 V, depending on the layer, so only the mean of many is a prediction. A state's shares are as the DFT code divides it among the atoms, and another division would give other shares.", "zero_of_the_shifts": "The blank only adds HfO₂ to HfO₂, which should shift nothing, yet its vacuum step lies 0.26 ± 0.05 V from that of the stack with no layer, for an unknown cause. So the zero of these shifts is unsure by about that much, and those from the blank were mostly more negative than the measured ones. This layer's mean shift is negative from the blank and positive from the stack with no layer, so the calculation doesn't show which way it moves a threshold.", "threshold_shift_of_all_cells_V": {"mean": -0.105, "standard_error": 0.063, "cells": 127, "mean_from_the_stack_with_no_layer": 0.158}, "r2SCAN": {"vacuum_step_hafnia_less_silica_eV": -2.253, "slab_gap_eV": 2.923, "highest_filled_state_shares": {"O": 0.95, "Si": 0.04, "Hf": 0.0, "Ti": 0.0, "Y": 0.02}, "lowest_empty_state_shares": {"O": 0.22, "Si": 0.0, "Hf": 0.05, "Ti": 0.73, "Y": 0.0}, "threshold_shift_V": 0.395, "largest_force_left_eV_per_angstrom": 0.119, "dopants": {"Ti": {"effective_coordination_number": 4.18, "oxygen_bond_angstrom": 1.874, "share_of_its_oxygens_on_Si": 0.19, "share_of_its_oxygens_on_Hf": 0.73}, "Y": {"effective_coordination_number": 4.75, "oxygen_bond_angstrom": 2.243, "share_of_its_oxygens_on_Si": 0.73, "share_of_its_oxygens_on_Hf": 0.27}}, "Si_O_Si_bridges": 43, "oxygens_on_one_Si": 10, "O_O_bonds": 0}, "structure_from_the_learned_potentials": {"cell_angstrom": [10.5, 10.5, 29.0], "elements": "O O Si O Si O O O O O Si Si O O O O O O O Si O O Si O O O O O Si O O O O Si O Si O Si O O Si O O O Si O O O Si O Si Si Si Si Si O O O O O O O O O Si Si Si Si O Si O Si Hf O O O Hf Hf O O O O O O Hf Hf O O O O O O O O O O O O O O O Hf Hf O O Hf Hf O O Hf Hf O O O Hf O O Hf Hf Hf O Hf O O O O O Hf O O Hf Hf O Hf O O O O Hf Hf O O Hf Hf O Ti Ti Ti O O Ti Ti Y O O O O O O O O Y O O Ti O O", "tags": "00010011011110000011101100110101000001010110010010111111110011111000000011221221212122212111122122222211211112222122112211212112221121111212111211111111111111111111111", "positions_angstrom": [[3.497, 2.172, 6.24], [4.709, 10.22, 8.567], [0.591, 2.062, 8.602], [7.445, 2.584, 9.245], [2.102, 1.363, 6.25], [1.678, 7.81, 5.142], [0.664, 1.67, 10.187], [4.22, 9.672, 16.648], [9.574, 1.588, 8.258], [8.506, 0.658, 10.547], [7.187, 4.122, 9.661], [1.63, 6.006, 11.212], [5.977, 4.209, 10.734], [1.025, 2.388, 5.585], [9.637, 4.157, 6.333], [4.038, 8.484, 5.794], [7.383, 0.137, 8.209], [5.687, 0.768, 6.4], [4.952, 6.745, 10.732], [4.215, 3.572, 13.62], [0.238, 6.239, 10.315], [10.448, 8.305, 8.875], [4.748, 1.002, 9.586], [8.511, 4.824, 10.223], [1.365, 6.654, 7.523], [8.922, 6.267, 7.954], [8.704, 7.682, 10.59], [2.445, 7.939, 9.766], [2.509, 8.99, 5.9], [10.3, 9.762, 11.581], [2.26, 10.498, 5.375], [3.462, 1.144, 10.51], [4.19, 7.248, 8.171], [8.236, 1.189, 9.077], [9.948, 6.637, 5.607], [6.011, 10.142, 7.541], [7.526, 5.428, 5.913], [3.716, 6.855, 9.69], [5.747, 3.474, 6.315], [2.876, 4.117, 14.415], [4.978, 2.168, 6.855], [1.029, 4.975, 12.31], [2.789, 5.552, 10.137], [4.911, 2.234, 8.498], [9.001, 5.64, 6.462], [7.666, 9.535, 12.212], [5.216, 6.1, 6.275], [1.629, 1.094, 7.799], [0.357, 0.823, 11.561], [0.963, 3.523, 7.962], [5.614, 5.502, 11.677], [9.583, 6.977, 9.351], [7.254, 0.474, 11.584], [3.312, 0.833, 12.119], [9.064, 8.723, 11.875], [4.442, 4.873, 12.636], [6.91, 6.021, 12.42], [1.73, 0.766, 12.378], [6.573, 4.87, 8.368], [2.074, 9.091, 7.453], [7.321, 1.669, 12.7], [5.938, 0.686, 10.688], [9.936, 1.766, 12.505], [3.92, 2.121, 12.903], [8.694, 2.34, 13.302], [6.244, 4.941, 6.761], [4.938, 7.596, 6.803], [1.471, 7.997, 8.448], [6.199, 8.6, 7.075], [1.042, 6.544, 5.924], [1.518, 5.007, 5.64], [0.704, 3.779, 6.36], [9.535, 0.58, 16.277], [9.478, 0.194, 18.318], [6.257, 6.475, 22.042], [9.757, 3.952, 21.853], [6.379, 3.889, 19.769], [8.006, 5.36, 22.335], [8.002, 9.239, 23.788], [7.883, 10.319, 20.244], [6.256, 3.951, 21.851], [7.768, 1.717, 17.082], [2.756, 6.475, 22.044], [6.436, 10.333, 15.204], [4.506, 5.361, 22.334], [1.005, 0.112, 22.32], [8.009, 6.8, 23.855], [7.958, 5.249, 20.171], [9.755, 1.232, 22.034], [3.153, 7.555, 17.959], [6.158, 5.125, 18.163], [4.544, 10.118, 20.11], [0.714, 2.843, 19.413], [4.504, 9.24, 23.792], [4.506, 6.8, 23.858], [1.009, 5.176, 20.22], [6.253, 9.203, 21.839], [4.504, 3.986, 23.804], [9.756, 6.478, 22.033], [4.504, 1.544, 23.849], [9.756, 9.206, 21.837], [6.257, 7.95, 23.425], [6.381, 1.766, 15.478], [4.913, 1.821, 16.68], [2.756, 9.201, 21.838], [7.762, 6.385, 17.95], [9.769, 4.175, 19.692], [0.82, 0.114, 20.186], [3.913, 9.86, 12.476], [1.005, 5.36, 22.333], [9.756, 7.948, 23.42], [1.007, 3.986, 23.805], [1.005, 1.544, 23.851], [8.304, 6.699, 16.063], [2.756, 7.949, 23.425], [2.755, 1.227, 22.033], [9.229, 4.887, 17.856], [2.182, 8.754, 16.423], [9.756, 2.694, 23.433], [6.256, 2.693, 23.431], [8.241, 2.711, 19.679], [4.434, 0.697, 18.192], [8.004, 3.986, 23.807], [2.989, 2.085, 18.786], [2.754, 3.951, 21.849], [4.641, 7.499, 19.961], [0.906, 8.042, 19.646], [4.504, 0.111, 22.319], [1.001, 6.799, 23.855], [6.255, 1.228, 22.036], [9.831, 9.187, 19.751], [1.147, 1.131, 18.385], [8.005, 1.544, 23.853], [2.576, 3.928, 19.643], [6.351, 10.21, 18.191], [0.94, 10.448, 16.624], [2.615, 7.027, 14.967], [1.004, 9.239, 23.791], [2.822, 8.631, 19.735], [8.006, 0.114, 22.319], [8.665, 1.869, 14.868], [4.527, 4.832, 20.191], [6.257, 8.867, 19.669], [2.756, 2.693, 23.429], [2.295, 7.035, 12.395], [9.649, 7.644, 15.2], [7.583, 1.174, 18.844], [5.661, 8.89, 15.978], [2.594, 10.072, 18.362], [2.377, 9.465, 14.56], [4.453, 6.266, 18.476], [1.903, 5.643, 14.004], [9.008, 5.604, 12.17], [0.226, 5.635, 14.808], [4.936, 8.116, 14.552], [8.182, 7.919, 19.228], [9.461, 7.702, 13.106], [8.791, 3.915, 13.572], [0.118, 2.316, 16.816], [3.192, 5.002, 18.122], [9.121, 9.37, 15.343], [9.68, 4.022, 15.82], [5.994, 7.606, 17.661], [0.417, 7.796, 16.436], [3.348, 8.407, 13.561], [5.57, 3.274, 14.464], [5.866, 2.03, 19.208]]}, "structure_after_r2SCAN": {"cell_angstrom": [10.5, 10.5, 29.0], "elements": "O O Si O Si O O O O O Si Si O O O O O O O Si O O Si O O O O O Si O O O O Si O Si O Si O O Si O O O Si O O O Si O Si Si Si Si Si O O O O O O O O O Si Si Si Si O Si O Si Hf O O O Hf Hf O O O O O O Hf Hf O O O O O O O O O O O O O O O Hf Hf O O Hf Hf O O Hf Hf O O O Hf O O Hf Hf Hf O Hf O O O O O Hf O O Hf Hf O Hf O O O O Hf Hf O O Hf Hf O Ti Ti Ti O O Ti Ti Y O O O O O O O O Y O O Ti O O", "tags": "00010011011110000011101100110101000001010110010010111111110011111000000011221221212122212111122122222211211112222122112211212112221121111212111211111111111111111111111", "positions_angstrom": [[3.497, 2.172, 6.24], [4.709, 10.22, 8.567], [0.591, 2.062, 8.602], [7.396, 2.543, 9.253], [2.102, 1.363, 6.25], [1.678, 7.81, 5.142], [0.594, 1.676, 10.199], [3.697, 9.488, 16.343], [9.574, 1.588, 8.258], [8.462, 0.621, 10.539], [7.129, 4.079, 9.655], [1.54, 5.854, 11.093], [5.905, 4.181, 10.711], [1.025, 2.388, 5.585], [9.637, 4.157, 6.333], [4.038, 8.484, 5.794], [7.383, 0.137, 8.209], [5.687, 0.768, 6.4], [4.87, 6.711, 10.732], [4.065, 3.597, 13.587], [0.175, 6.177, 10.23], [10.448, 8.305, 8.875], [4.691, 1.001, 9.562], [8.466, 4.72, 10.233], [1.365, 6.654, 7.523], [8.922, 6.267, 7.954], [8.66, 7.658, 10.523], [2.435, 7.923, 9.762], [2.509, 8.99, 5.9], [10.25, 9.725, 11.562], [2.26, 10.498, 5.375], [3.414, 1.197, 10.501], [4.19, 7.248, 8.171], [8.236, 1.189, 9.077], [9.948, 6.637, 5.607], [6.011, 10.142, 7.541], [7.526, 5.428, 5.913], [3.672, 6.817, 9.655], [5.747, 3.474, 6.315], [2.686, 4.085, 14.33], [4.978, 2.168, 6.855], [0.944, 4.795, 12.161], [2.736, 5.496, 10.03], [4.911, 2.234, 8.498], [9.001, 5.64, 6.462], [7.59, 9.465, 12.144], [5.216, 6.1, 6.275], [1.629, 1.094, 7.799], [0.257, 0.812, 11.558], [0.963, 3.523, 7.962], [5.534, 5.469, 11.654], [9.573, 6.988, 9.303], [7.16, 0.382, 11.502], [3.212, 0.848, 12.094], [9.0, 8.685, 11.806], [4.32, 4.84, 12.56], [6.826, 6.0, 12.402], [1.635, 0.845, 12.366], [6.573, 4.87, 8.368], [2.074, 9.091, 7.453], [7.11, 1.603, 12.581], [5.849, 0.581, 10.638], [9.776, 1.652, 12.547], [3.885, 2.064, 12.961], [8.462, 2.257, 13.202], [6.244, 4.941, 6.761], [4.938, 7.596, 6.803], [1.471, 7.997, 8.448], [6.199, 8.6, 7.075], [1.042, 6.544, 5.924], [1.518, 5.007, 5.64], [0.704, 3.779, 6.36], [9.017, 0.39, 16.071], [8.902, -0.09, 18.083], [5.613, 6.149, 21.76], [9.113, 3.626, 21.57], [5.741, 3.604, 19.484], [7.362, 5.034, 22.052], [7.358, 8.913, 23.506], [7.247, 9.999, 19.967], [5.613, 3.625, 21.568], [7.199, 1.442, 16.859], [2.112, 6.149, 21.762], [5.931, 10.188, 14.926], [3.862, 5.035, 22.052], [0.361, -0.214, 22.038], [7.366, 6.474, 23.572], [7.325, 4.933, 19.898], [9.112, 0.906, 21.752], [2.594, 7.373, 17.672], [5.528, 4.858, 17.894], [3.933, 9.832, 19.806], [0.136, 2.49, 19.344], [3.86, 8.914, 23.51], [3.862, 6.473, 23.575], [0.356, 4.882, 19.939], [5.609, 8.877, 21.556], [3.86, 3.66, 23.521], [9.112, 6.152, 21.75], [3.86, 1.218, 23.567], [9.112, 8.88, 21.554], [5.613, 7.624, 23.142], [5.917, 1.627, 15.257], [4.37, 1.61, 16.364], [2.112, 8.875, 21.556], [7.162, 6.094, 17.702], [9.152, 3.815, 19.433], [0.264, -0.249, 19.926], [3.742, 9.842, 12.415], [0.361, 5.034, 22.051], [9.112, 7.622, 23.137], [0.363, 3.66, 23.523], [0.362, 1.218, 23.569], [7.852, 6.443, 15.872], [2.112, 7.623, 23.143], [2.111, 0.901, 21.75], [8.636, 4.608, 17.638], [1.702, 8.615, 16.117], [9.112, 2.368, 23.15], [5.612, 2.367, 23.148], [7.606, 2.403, 19.447], [3.859, 0.494, 17.878], [7.361, 3.66, 23.524], [2.403, 1.875, 18.476], [2.11, 3.625, 21.567], [3.989, 7.196, 19.701], [0.292, 7.732, 19.344], [3.86, -0.215, 22.036], [0.357, 6.473, 23.572], [5.612, 0.901, 21.754], [9.223, 8.864, 19.468], [0.582, 0.89, 18.173], [7.362, 1.218, 23.57], [1.95, 3.67, 19.39], [5.761, 9.938, 17.897], [0.416, 10.321, 16.307], [2.239, 6.941, 14.862], [0.36, 8.913, 23.509], [2.181, 8.397, 19.438], [7.362, -0.212, 22.037], [8.289, 1.805, 14.759], [3.89, 4.509, 19.917], [5.624, 8.574, 19.365], [2.112, 2.367, 23.146], [2.086, 6.921, 12.279], [9.156, 7.498, 15.05], [6.997, 0.868, 18.596], [5.214, 8.754, 15.749], [2.022, 9.846, 18.056], [1.902, 9.313, 14.24], [3.813, 6.025, 18.185], [1.615, 5.534, 13.896], [8.918, 5.534, 12.124], [-0.103, 5.482, 14.592], [4.57, 7.922, 14.328], [7.589, 7.613, 18.979], [9.344, 7.65, 13.034], [8.557, 3.824, 13.43], [-0.433, 2.152, 16.763], [2.501, 4.807, 17.875], [8.498, 9.166, 15.227], [9.32, 3.895, 15.652], [5.431, 7.374, 17.444], [-0.071, 7.661, 16.248], [3.03, 8.343, 13.324], [5.397, 3.394, 14.487], [5.265, 1.737, 18.934]]}, "run_times": ["melt and quench of 2 cells with the learned potential PET-MAD, 64 runs (167 atoms): 3,027 to 7,310 s each on 4 vCPUs (AMD EPYC, Intel Xeon).", "r²SCAN relaxation, 128 runs (167 atoms): 113 to 884 s each on 16 vCPUs (AMD EPYC, Intel Xeon).", "HSE06 single point, 4 runs (167 atoms): 478 to 940 s each on 16 vCPUs (AMD EPYC, Intel Xeon)."]}